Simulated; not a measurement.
{"formula": "Tl3BiPo", "space_group": "P2_1/m", "property": "electric field gradients and quadrupole couplings", "method": {"name": "r²SCAN+rVV10", "program": "dft", "known_error": "In our tests on 74 crystals, 83 quadrupole couplings of various elements lay typically 10% from the measured ones, and within 25% four times in five, though small ones can be far off."}, "notes": ["The gradients are for atoms at rest. Vzz is the tensor's principal value of largest size. A coupling is the size of eQVzz/h, for the isotope's tabulated quadrupole moment Q (Stone, IAEA, INDC(NDS)-0833, 2021, and for Bi arXiv:2503.19488). A site's number counts its element's sites in the structure's order. The gradients are calculated with harder PAW data than usual, which can change the gradients at elements other than Bi by about a tenth.", "Spin–orbit coupling is left out, which can move the gradients at and beside Tl, Bi and Po. In our tests it moved some heavy elements' by next to nothing, and Bi's in Bi₂Se₃ by over half.", "The remaining notes are on the crystal's structure and ground state.", "Nearly all the compounds of Po from which the hull is built are copies of like elements' compounds, so a missing competing phase is likelier than usual."], "values": {"sites": {"Tl1": {"Vzz_1e21_V_per_m2": -8.74, "asymmetry": 0.35}, "Tl2": {"Vzz_1e21_V_per_m2": -4.87, "asymmetry": 0.17}, "Tl3": {"Vzz_1e21_V_per_m2": -7.48, "asymmetry": 0.06}, "Bi": {"Vzz_1e21_V_per_m2": -55.5, "asymmetry": 0.27, "Vzz_axis": "at 88° to its shortest bond (to Bi)", "isotope": "209Bi", "quadrupole_coupling_size_MHz": 566, "highest_NQR_line_MHz": 93.8}, "Po": {"Vzz_1e21_V_per_m2": 15.3, "asymmetry": 0.57}}}, "structure": {"cell": {"a": 7.142, "b": 4.689, "c": 10.343, "beta": 95.13}, "sites": [["Tl", "2e", -0.0049, 0.25, 0.2307], ["Tl", "2e", 0.2654, 0.25, 0.9351], ["Tl", "2e", 0.5044, 0.25, 0.3642], ["Bi", "2e", 0.1354, 0.25, 0.5416], ["Po", "2e", 0.6827, 0.25, 0.8302]], "relaxed_in": "r²SCAN+rVV10", "starting_structure": "a guess, made by putting other elements into another crystal's structure, with its cell estimated from like compounds, by learned potentials and a fit to DFT's volumes"}, "ground_state": {"method": "r²SCAN+rVV10", "program": "dft", "energy_above_hull_meV_per_atom": 27, "magnetic_order": "none"}, "notes_on_the_results": {"notes": ["By Löwdin's projections, Bi's p orbital along the axis of Vzz holds 1.18 electrons, and the two across it 0.95 each on average. These counts move charge from anions to cations, so they compare only between sites with like neighbours, and to about 0.03 electron. In our tests such counts followed large changes of a gradient, but not always those of about 10%.", "At Tl1, Tl2, Tl3 and Po, a coarser mesh of k-points may change the gradient by up to a quarter, or by 0.04 × 10²¹ V/m² where it is small.", "The remaining notes are on the crystal's structure and ground state.", "Spin–orbit coupling takes the ground state's density of states at the Fermi level from 0.08 to 0.18 per eV per atom."]}, "run_times": {"this_property": ["r²SCAN+rVV10 single point with electric field gradients, 2 runs (10 atoms, 800 eV cutoff): 46 s (560 k-points) and 5.6 min (1,152 k-points) on 16 vCPUs.", "r²SCAN+rVV10 single point (10 atoms, 252 k-points): 36 s on 16 vCPUs (Intel Xeon).", "Together these used 1.8 vCPU-hours."]}}